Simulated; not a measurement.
{"formula": "BiGa2Se4", "space_group": "P4/nnc", "property": "band gap under pressure", "method": {"name": "r²SCAN+rVV10, from cells of slightly less and more volume with the shape and atoms relaxed, at 0 K", "program": "dft", "known_error": "In our tests of r²SCAN on nine mostly stiff crystals without moments, the gap's dE/d ln V was on average 1.0 eV from the measured one and its dE/dP 7 meV per GPa, though a soft crystal's error per GPa can be many times that."}, "notes": ["The slopes leave out spin–orbit coupling, which can change them.", "The remaining notes are on the crystal's structure and ground state.", "Without spin–orbit coupling, the gap in r²SCAN+rVV10 of a compound of Pb, Bi or Po can be far wider than the real one, as it is in PbTe and Bi₂Te₃.", "With spin–orbit coupling a gap in r²SCAN+rVV10 is usually too narrow, so it needn't be nearer the real one than the gap without."], "caution": "Some of these results are doubtful; see the notes after them.", "structure": {"origin_choice": 2, "cell": {"a": 7.752, "c": 12.547}, "sites": [["Bi", "4e", 0.25, 0.25, 0.1241], ["Ga", "4c", 0.25, 0.75, 0.75], ["Ga", "4d", 0.25, 0.75, 0], ["Se", "16k", 0.0746, 0.5892, 0.1254]], "relaxed_in": "r²SCAN+rVV10", "starting_structure": "a calculated one from the Materials Project"}, "values": {"gap_slope_with_pressure_meV_per_GPa": null, "gap_slope_with_log_volume_eV": null, "least_direct_gap_slope_with_log_volume_eV": null, "hydrostatic_bulk_modulus_GPa": 25.0}, "ground_state": {"method": "r²SCAN+rVV10", "program": "dft", "energy_above_hull_meV_per_atom": 0, "band_gap_eV": 2.33, "band_gap_with_spin_orbit_eV": 1.67, "magnetic_order": "none"}, "notes_on_the_results": {"notes": ["With 2% less and more volume (steps of 0.02 in ln V), and the shape and atoms relaxed, the pressure changes by +0.53 and −0.47 GPa, which is a bulk modulus of 25.0 GPa. Each 1% of volume changes a by 0.41% and c by 0.18%.", "The r²SCAN+rVV10 gap changes by −24 meV when squeezed and by +13 meV when stretched. Those make no single slope. The squeezed side alone gives a dE/d ln V of 1.20 eV and the stretched side 0.67, and neither counts as a result.", "The least direct gap changes by −11 meV when squeezed and by −4 meV when stretched. Those make no single slope. The squeezed side alone gives a dE/d ln V of 0.53 eV and the stretched side −0.21, and neither counts as a result.", "The remaining notes are on the crystal's structure and ground state.", "The ground state's band edges weren't searched for again with spin–orbit coupling, so its gap with that may be too wide."]}, "run_times": {"this_property": ["r²SCAN+rVV10 relaxation in a fixed cell, 5 runs (28 atoms, 75 k-points): from 12 s (1 step) to 28 s (4 steps) on 16 vCPUs (AMD EPYC), summing to 1.9 min.", "r²SCAN+rVV10 single point with band energies, 3 runs (28 atoms, 18 k-points, bands at 23 k-points): 14 to 15 s each on 16 vCPUs (AMD EPYC), summing to 44 s.", "Together these used 41 vCPU-minutes."]}}